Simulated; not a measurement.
{"formula": "SrSe", "space_group": "Fm-3m", "property": "the optical frequencies, with the atoms that move in each", "method": {"name": "lattice dynamics at Γ, starting from the crystal as relaxed in r²SCAN", "program": "our DFT code", "run_in": "r²SCAN", "as_run": ["Our DFT code calculated the vibrations at Γ by perturbation theory in r²SCAN, for the relaxed crystal."], "in_general": "The harmonic frequencies at the zone centre of the primitive cell are calculated in the ground state's own method and magnetic order, for a metal or an insulator. They leave out the longitudinal shift, anharmonicity and the rest of the zone, so they can't show that a crystal is stable. Against 15 or more crystals' measurements, r²SCAN's and HSE06's highest frequency was typically 2 or 3% off, more if soft. Our DFT code gives the force constants, or VASP the forces on displaced atoms, from which our own scripts take them. The scripts impose the crystal's symmetry and the acoustic sum rule, and find the modes."}, "notes": ["Our DFT code calculated the vibrations at Γ by perturbation theory in r²SCAN, for the relaxed crystal."], "structure": {"cell": {"a": 6.276}, "sites": [["Sr", "4a", 0, 0, 0], ["Se", "4b", 0.5, 0.5, 0.5]], "relaxed_in": "r²SCAN", "starting_structure": "a measured one from the Crystallography Open Database"}, "values": {"lowest_optical_vibration_at_Γ_in_cm⁻¹": 135, "highest_vibration_at_Γ_without_the_longitudinal_shift_in_cm⁻¹": 135}, "notes_on_the_results": {"notes": ["Optical vibrations at Γ in cm⁻¹: 135 (×3). Its kinetic energy is 53% Se and 47% Sr. In a polar crystal these are the transverse frequencies.", "Each element's frequency in cm⁻¹, if one of its atoms moved in every primitive cell, all in step, with the other atoms held, as a root mean square over sites and directions: Sr 93 and Se 98. The root mean square of all the frequencies at Γ, with the three acoustic ones as zero, is 95 cm⁻¹."]}, "run_times": {"this_calculation": ["Our DFT code, r²SCAN DFPT Γ-point phonons with their ground state (2 atoms, 5×5×5 k-mesh): 13 s on 4 vCPUs (Intel Xeon)."]}}